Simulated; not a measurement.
{"formula": "ZnNi2WO6", "space_group": "R3", "property": "refractive index and optical absorption", "method": {"name": "r²SCAN+U by independent particles, moved to HSE06's gap, without excitons, local fields, phonons or spin–orbit coupling", "program": "dft", "known_error": "We have no test on magnets, and in our tests on 54 other crystals with direct gaps over 1.2 eV, it missed the refractive index measured below the gap by 3% on average."}, "notes": ["In a magnet one shift for all transitions is crude, and those within an ion's own shell, which colour many such crystals, are missing. If p, d or f levels of W form a band edge, spin–orbit coupling mixes them, which can brighten a weak or forbidden transition, though not one that parity forbids.", "Spin–orbit coupling, which is left out, narrows the band gap by an estimated 0.08 eV, and may move the onsets by as much.", "The onsets share the error of HSE06's gap. In our tests on 44 magnetic insulators of 3d metals, HSE06 missed the measured gap, mostly an edge of absorption, by 0.7 eV on average, and was usually too wide.", "The remaining notes are on the crystal's structure and ground state.", "In our tests on oxides of divalent Mn or Ni, the gap in r²SCAN with a U was mostly too narrow, by up to 1.8 eV.", "r²SCAN+U can choose the wrong magnetic order, or give one to a crystal that really has none."], "values": {"refractive_index_at_long_wavelengths": 2.21, "electronic_permittivity": 4.89, "refractive_index_at_589_nm": 2.29, "refractive_index_at_589_nm_by_polarisation": {"across c": 2.32, "along c": 2.24}, "birefringence_at_long_wavelengths": 0.077, "birefringence_at_589_nm": 0.086, "abbe_number": 19, "onset_of_direct_absorption_at_1_per_μm_eV": 3.81, "onset_above_band_gap_eV": 0.08, "onset_of_direct_absorption_at_10_per_μm_eV": 4.03, "direct_absorption_at_589_nm_per_μm": 0, "efficiency_of_an_ideal_solar_cell_0.5_μm_thick_by_direct_absorption_percent": 0.2}, "structure": {"cell": {"a": 5.122, "c": 13.944}, "sites": [["Zn", "3a", 0, 0, 0], ["Ni", "3a", 0, 0, 0.2232], ["Ni", "3a", 0, 0, 0.724], ["W", "3a", 0, 0, 0.522], ["O", "9b", 0.0216, 0.6843, 0.1286], ["O", "9b", 0.0441, 0.3734, 0.2879]], "relaxed_in": "r²SCAN+U (U = 2.4 eV on Ni and 3 eV on W)", "starting_structure": "a calculated one, made by putting other elements into a structure from the Materials Project or the Crystallography Open Database and relaxing it with the learned potential PET-OMat"}, "ground_state": {"method": "r²SCAN+U", "program": "dft", "energy_above_hull_meV_per_atom": 50, "magnetic_order": "antiferromagnetic"}, "notes_on_the_results": {"notes": ["Every transition is moved up by 0.87 eV, which makes the least direct gap 3.81 eV, as in HSE06. The band gap in HSE06 is 3.73 eV, and without phonons nothing is absorbed between the two.", "The transition across r²SCAN+U's least direct gap is weak: its Kane energy 2|p|²/m is 0.06 eV, as a mean over polarisations (0.01 across c and 0.16 along c). No transition at that point up to 3.0 eV higher has a mean Kane energy of 1 eV.", "The polarisations' onsets lie close together: their spread, from where one reaches 1 per μm to where all do, is 0.01 eV.", "Up to 11 eV, the mean ε₂, smoothed by 0.1 eV, has peaks of 6.1 at 5.5 eV and 4.5 at 9.9 eV."]}, "run_times": {"this_property": ["HSE06 single point with band energies (20 atoms, 32 k-points, bands at 2 k-points, spin-polarised): 77 s on 16 vCPUs (AMD EPYC).", "r²SCAN+U single point with independent-particle optics (20 atoms, 256 k-points, 179 bands, k·p interpolation between the k-points, spin-polarised): 91 s on 16 vCPUs (AMD EPYC).", "r²SCAN+U single point with independent-particle optics (20 atoms, 256 k-points, 1 k-point for the optics, 60 empty bands, spin-polarised): 48 s on 16 vCPUs (AMD EPYC).", "Together these used 58 vCPU-minutes."]}}